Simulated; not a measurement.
{"formula": "Na2YCl5", "space_group": "Cmcm", "property": "Bader charges", "method": {"name": "r²SCAN+rVV10, with Bader's analysis of the density", "program": "our DFT code", "known_error": "In our tests on over 100 crystals, our DFT code's and VASP's mean charges of an element differed by 0.01 e in the median, and by about 0.3 e at most, in perchlorates, where our DFT code's match a calculation with all the electrons."}, "notes": ["A Bader charge is not an oxidation state: in a salt it's usually smaller, and in an alloy it also counts how the atoms share the space.", "Our own script averages the atoms' charges, and gives any maximum of the density on a bond between two like atoms of a non-metal or metalloid to those atoms.", "The remaining notes are on the crystal's structure and ground state.", "The gap of a halide in r²SCAN+rVV10 is typically 25 to 35% too narrow, by our tests."], "caution": "The crystal's structure or ground state is in some doubt; see the notes after the results.", "structure": {"cell": {"a": 5.301, "b": 13.236, "c": 13.337}, "sites": [["Na", "8f", 0, 0.1481, 0.0565], ["Y", "4c", 0, 0.81, 0.25], ["Cl", "4c", 0, 0.2713, 0.25], ["Cl", "8f", 0, 0.0467, 0.6207], ["Cl", "8f", 0, 0.3121, 0.5906]], "relaxed_in": "r²SCAN+rVV10", "starting_structure": "a calculated one from the Alexandria database"}, "values": {"mean_charges_e": {"Na": 0.89, "Y": 2.19, "Cl": -0.79}, "mean_basin_volumes_Å3": {"Na": 9.5, "Y": 14.2, "Cl": 36.0}}, "ground_state": {"method": "r²SCAN+rVV10", "program": "our DFT code", "energy_above_hull_meV_per_atom": 54, "magnetic_order": "none"}, "notes_on_the_results": {"notes": ["The basins leave out 9% of the cell, where the density is under 0.001 electrons per bohr³.", "The remaining notes are on the crystal's structure and ground state.", "Another structure of this formula, one built by analogy with a form of Na₂GdCl₅, in space group Pnma, lies 54 meV per atom below the crystal."]}, "run_times": {"this_property": ["Our DFT code, r²SCAN+rVV10 single point with Bader charges (16 atoms, 80 k-points): 40 s on 4 vCPUs (Intel Xeon)."]}}